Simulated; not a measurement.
{"formula": "Rh2TaSi", "space_group": "Cmcm", "property": "electric field gradients and quadrupole couplings", "method": {"name": "r²SCAN", "program": "dft", "known_error": "In our tests on 74 crystals, 83 quadrupole couplings of various elements lay typically 10% from the measured ones, and within 25% four times in five, though small ones can be far off."}, "notes": ["The gradients are for atoms at rest. Vzz is the tensor's principal value of largest size. A coupling is the size of eQVzz/h, for the isotope's tabulated quadrupole moment Q (Stone, IAEA, INDC(NDS)-0833, 2021).", "Spin–orbit coupling is left out, which can move the gradients at and beside Ta. In our tests it moved some heavy elements' by next to nothing, and Bi's in Bi₂Se₃ by over half."], "caution": "Some of these results are doubtful; see the notes after them.", "structure": {"cell": {"a": 3.589, "b": 9.439, "c": 6.802}, "sites": [["Rh", "8f", 0, 0.1371, 0.047], ["Ta", "4c", 0, 0.4453, 0.25], ["Si", "4c", 0, 0.7283, 0.25]], "relaxed_in": "r²SCAN", "starting_structure": "a calculated one from the Alexandria database"}, "values": {"sites": {"Rh": {"Vzz_1e21_V_per_m2": 4.98, "asymmetry": 0.34}, "Ta": {"Vzz_1e21_V_per_m2": 4.9, "asymmetry": 0.77, "Vzz_axis": "along c", "isotope": "181Ta", "quadrupole_coupling_size_MHz": 376, "highest_NQR_line_MHz": 75.4}, "Si": {"Vzz_1e21_V_per_m2": -0.65, "asymmetry": 0.6}}}, "ground_state": {"method": "r²SCAN", "program": "dft", "energy_above_hull_meV_per_atom": 44, "magnetic_order": "none"}, "notes_on_the_results": {"notes": ["By Löwdin's projections, Ta's d orbitals hold 3.89 electrons, and dxy + dx²−y² − (dxz + dyz)/2 − dz² is +0.14, with z along the axis of Vzz. These counts move charge from anions to cations, so they compare only between sites with like neighbours, and to about 0.03 electron. A positive imbalance makes Vzz more positive, but uneven p orbitals, which aren't counted, often outweigh it.", "At Rh and Si, a coarser mesh of k-points may change the gradient by up to a quarter, or by 0.04 × 10²¹ V/m² where it is small."]}, "run_times": {"this_property": ["r²SCAN single point with electric field gradients, 2 runs (8 atoms): 14 s (1,728 k-points) and 16 s (3,402 k-points) on 16 vCPUs.", "r²SCAN single point (8 atoms, 800 k-points): 41 s on 4 vCPUs (Intel Xeon).", "Together these used 11 vCPU-minutes."]}}